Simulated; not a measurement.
{"formula": "NaAg(NO2)2", "space_group": "Fdd2", "property": "band gap under pressure", "method": {"name": "r²SCAN, from cells of slightly less and more volume with the shape and atoms relaxed, at 0 K", "program": "dft", "known_error": "In our tests of r²SCAN on nine mostly stiff crystals without moments, the gap's dE/d ln V was on average 1.0 eV from the measured one and its dE/dP 7 meV per GPa, though a soft crystal's error per GPa can be many times that."}, "notes": ["The remaining notes are on the crystal's structure and ground state.", "r²SCAN puts Cu's and Ag's filled d levels too high, so such a compound's gap is typically 0.8 to 1.5 eV too narrow, and can close."], "values": {"gap_slope_with_pressure_meV_per_GPa": -157, "gap_slope_with_log_volume_eV": 3.34, "least_direct_gap_slope_with_log_volume_eV": 2.95, "hydrostatic_bulk_modulus_GPa": 21.3}, "structure": {"cell": {"a": 7.506, "b": 11.03, "c": 10.603}, "sites": [["Na", "8a", 0, 0, 0], ["Ag", "8a", 0, 0, 0.4864], ["N", "8a", 0, 0, 0.2782], ["N", "8a", 0, 0, 0.7559], ["O", "16b", 0.0383, 0.4084, 0.1913], ["O", "16b", 0.0303, 0.0939, 0.2156]], "relaxed_in": "r²SCAN", "starting_structure": "a measured one from the Crystallography Open Database"}, "ground_state": {"method": "r²SCAN", "program": "dft", "energy_above_hull_meV_per_atom": 143, "band_gap_eV": 2.38, "magnetic_order": "none"}, "notes_on_the_results": {"notes": ["With 2% less and more volume (steps of 0.02 in ln V), and the shape and atoms relaxed, the pressure changes by +0.46 and −0.39 GPa, which is a bulk modulus of 21.3 GPa. Each 1% of volume changes a by 0.94%, b by −0.02% and c by 0.08%.", "The r²SCAN gap changes by −67 meV when squeezed and by +67 meV when stretched, so dE/d ln V is 3.34 eV and dE/dP is −156.7 meV per GPa.", "The least direct gap changes by −60 meV when squeezed and by +58 meV when stretched, so its dE/d ln V is 2.95 eV and its dE/dP is −138.2 meV per GPa."]}, "run_times": {"this_property": ["r²SCAN relaxation in a fixed cell, 8 runs (16 atoms, 192 k-points): from 12 s (1 step) to 28 s (6 steps) on 16 vCPUs (AMD EPYC), summing to 2.6 min.", "r²SCAN single point with band energies, 3 runs (16 atoms, 36 k-points): from 23 s (bands at 51 k-points) to 26 s (bands at 52 k-points) on 4 vCPUs (AMD EPYC), summing to 75 s.", "Together these used 47 vCPU-minutes."]}}